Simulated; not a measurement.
{"formula": "InAl3As4", "space_group": "P-43m", "property": "point defect", "of": {"defect": "Pm on In's site"}, "method": {"name": "r²SCAN supercell at one k-point, searched from several starting structures in PBEsol, corrected for its size, and set against HSE06's band edges, with the energies of the states that are stable or nearly so from a larger supercell of 96 atoms, with the 4f electrons of Pm held in the core, as many as Pm³⁺ has", "program": "VASP 6.6.1, with our DFT code for the band edges and the permittivity, and pydefect 0.10.1 for the correction", "known_error": "This sort of defect wasn't checked systematically, but donors' levels deeper than 0.1 eV were 0.4 eV from measured ones on average, and anion vacancies' 0.6 eV; any level at which the 4f shell of Pm gains or loses an electron is missing, and so is any charge that needs one; formation energies were 0.5 eV off for Schottky and Frenkel pairs, nearly all in halides, and a like calculation of neutral oxygen vacancies was 0.8 eV off; those tests had no larger supercell."}, "notes": ["The 4f electrons of Pm are held in the core, so any band edge, level or trapping that they would bring is left out.", "The remaining notes are on the crystal's structure and ground state.", "The gap in r²SCAN is typically 20 to 30% too narrow, by our tests."], "caution": "Some of these results are doubtful; see the notes after them.", "structure": {"cell": {"a": 5.78}, "sites": [["In", "1a", 0, 0, 0], ["Al", "3c", 0, 0.5, 0.5], ["As", "4e", 0.2606, 0.2606, 0.2606]], "relaxed_in": "r²SCAN", "starting_structure": "an ordered model of a disordered alloy, made by putting other elements into a structure from the Materials Project or the Crystallography Open Database and relaxing it with the learned potential PET-OMat"}, "values": {"host_band_gap_eV": 2.18, "stable_charges": [0], "transition_levels": [], "formation_energy_with_fermi_level_at_valence_band_top_eV": {"+2": 3.09, "+1": 2.61, "0": 2.31, "-1": 4.87}, "formation_energy_with_fermi_level_in_mid_gap_eV": 2.31, "growth_for_these_energies": {"favours_the_defect": "most", "chemical_potentials_from_elements_at_0_K_eV": {"Pm": -3.6, "In": -0.78}, "in_equilibrium_with": ["the phases into which the crystal would decompose, in its place", "solid AlAs from the Materials Project", "solid PmAs (structure by analogy)"]}}, "ground_state": {"method": "r²SCAN", "program": "our DFT code", "energy_above_hull_meV_per_atom": 11, "magnetic_order": "none"}, "notes_on_the_results": {"notes": ["Charges from +2 to −2 were calculated, in a supercell of 48 atoms whose images lie 10.0 Å apart. There, at one mean-value k-point, away from Γ, VASP relaxed 15 defect structures with PBEsol, and then, with r²SCAN, the best at each charge that the defect held. A relaxation stops, often at its first step in the second functional, once it is predicted to gain under 4 meV more in the first or 8 meV in the second, and that gain is counted. One that runs out of steps may have up to 50 meV left. The size correction (after Kumagai and Oba) uses a static permittivity of 11.2.", "Aligned by the mean electrostatic potential, HSE06's valence-band top lies 0.21 eV below r²SCAN's, and its conduction-band bottom 0.08 eV above r²SCAN's, whose gap is 1.88 eV with the supercell's settings. Unless it is said below, a deep level stays put while those edges move, so its depth changes by that edge's shift.", "With r²SCAN, VASP also relaxed the states that are stable or nearly so in a larger supercell, of 96 atoms whose images lie 14.2 Å apart, and corrected them likewise. That changed their energies by +0.01 eV at 0. The results include those changes, while the structures and any other state's energy are the first cell's. Counting from the valence-band top, the first cell alone gave no level in the gap.", "The defect is neutral at every Fermi level, with no level in the gap. No positive state was found to be stable in the gap (though the crossing (+1/0) lies only 0.31 eV inside the valence band). No negative state was found to be stable in the gap (though the crossing (0/−1) lies only 0.38 eV inside the conduction band).", "At a charge of 0, it has 4 As at 2.80 Å, where In had 4 As at 2.61 Å.", "At a charge of +2 it or the atoms near it can rearrange, but the best such structure that was found misses being stable by 0.78 eV where it comes nearest: it has 4 As at 2.78 to 2.89 Å, where In had 4 As at 2.61 Å, and lies 0.6 Å off the site.", "These energies put the crystal 11 meV per atom above its competing phases of other formulas, which is within the functional's error, so it is taken as level with them, which narrows the chemical potentials' range or fixes them.", "With the Fermi level at the valence-band top, the formation energy is 7.69 eV at a charge of −2. By these runs that charge is never stable, and in a larger cell the defect may not keep it.", "At a charge of +1 and −1, where it isn't stable, the last carriers may be the band's own, which only so small a cell holds near the defect. An electron that might trap itself beside it wasn't sought. Only the nearest neighbours are listed, so longer bonds may be left out."]}, "run_times": {"this_property": ["Our DFT code, r²SCAN single point (8 atoms, 54 k-points): 5 s on 4 vCPUs (AMD EPYC).", "Our DFT code, HSE06 single point (8 atoms, 54 k-points): 14 s on 16 vCPUs (AMD EPYC).", "Our DFT code, r²SCAN single point with band energies (8 atoms, 5×5×5 k-mesh, bands at 4 k-points): 5 s on 4 vCPUs (AMD EPYC).", "Our DFT code, r²SCAN DFPT Γ-point phonons, permittivity and Born charges with their ground state (8 atoms, 5×5×5 k-mesh, further k-points of its own for the field's response): 29 s on 16 vCPUs (AMD EPYC).", "pydefect, finite-size charge corrections, 21 runs: 2 to 3 s each on 4 vCPUs (AMD EPYC), summing to 53 s.", "Its runs, timed or not, include those on the perfect crystal, and any on an element, but not those behind its hull of competing phases."]}}